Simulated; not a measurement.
{"step": "cod* → cyclo[CCH2CH2CHCHCH2CH2CH]* + H*", "abbreviations": {"cod": "1,5-cyclooctadiene, C8H12"}, "face": "Ir(100)", "about": "Part of a network of reactions for the thermal atomic layer deposition of Ir on itself. The slab was cut from the crystal at rev-vdW-DF2's lattice (a = 3.859 Å), and is 7.7 Å thick, with its lowest 60% of atoms held. In rev-vdW-DF2 its surface energy is 22% above that of the lowest face that was tried, (111). In rev-vdW-DF2's tests of this slab with Cl, CO and an adatom, a finer k-mesh than the energies' moved an energy of adsorption by up to 0.009 eV (0.5%), a wider cell (where the site was the same) by 0.02 eV (0.9%), and more held layers by 0.06 eV (3.3%), where the percentages are of those energies' mean size. This face is as it was cut. A real clean Ir(100) takes on a denser, nearly hexagonal top layer, which many adsorbates undo, and which wasn't calculated.", "method": "Plane-wave PAW DFT in our DFT code. rev-vdW-DF2 made the structures and vibrations, from starts that learned potentials proposed, and r²SCAN+rVV10, optB88-vdW and RPBE are single points on those structures. optB88-vdW is close kin to rev-vdW-DF2, so their agreement shows little, and RPBE has no dispersion, so it binds large fragments too weakly. A star marks what is adsorbed. Each fragment is alone in its cell on a clean face, where a film that grows is crowded and rough. Energies are electronic, with no zero-point energy unless they say so. The slab is Ir80, with its lowest 48 atoms held, in a cell of 1.19 nm² by 25 Å, with a dipole correction. Its k-mesh is 2×2 shifted for structures and 3×3 shifted for energies, which are extrapolated from a Gaussian smearing of 0.2 eV. Each energy had a search for lower electronic states. rev-vdW-DF2's also tested for a magnet, and the other methods have spin only where it found one. Wavenumbers are with the slab held still, so by the reduced mass the stretch of a bond to one of its atoms is too low, by up to about half where that atom is much the lighter. Reactants and products are each at their lowest found, and apart, from runs that aren't among those timed here. Free molecules and solids were relaxed in rev-vdW-DF2 too, in cells and meshes of their own, and each method has one cutoff for them and the slab. Atoms count as bonded within 1.22 times the sum of their covalent radii plus 0.1 Å, and hollows of different stacking aren't told apart.", "search": "The learned potential PET-MAD began 18 scans and 40 guesses with the bonds half made, and refined the lowest, which it also tried at 24 other places. Another learned potential climbed from 32 copies of the lowest tops. DFT tried 4 of the lowest paths, and a lower one may exist. Moves between sites and conformers are taken to be faster than the step. One calculator jumped between all these structures, which is the likely cause of any warning on its trajectory's energy.", "known_errors": ["Against 15 barriers of small molecules on Ru, Rh, Ir and NiAl, derived from measurements (three are those of functionals that match molecular beams, one of them RPBE), the mean absolute error was 0.41 eV (46% of the mean size) in rev-vdW-DF2, 0.50 (55%) in r²SCAN+rVV10, 0.35 (39%) in optB88-vdW and 0.16 (18%) in RPBE. On average rev-vdW-DF2 put the 7 from the gas 0.56 eV (77%) too low, the 5 splittings on the surface 0.29 eV (31%) too low and the 3 recombinations 0.28 eV (22%) too high. In rev-vdW-DF2, 29 differences between them of over 0.2 eV (0.87 on average) were 58% off, and 86% had the right sign. So rev-vdW-DF2 missed our pass mark (0.2 eV and 25%, with differences under 50% off and 85% right in sign). RPBE met it. Trends between faces are barely tested. No measured case had a halogen, a precursor or a large ligand, or was on Mo or a silicide.", "A random 162 steps were searched again on PET-MAD alone, about three times as hard and from another seed. In rev-vdW-DF2 its top was over 0.1 eV lower (about 14% of a typical barrier) in 24, and that much higher in 11. Only 10 of the lower ones were converged saddles that lead to the products, and those were at most 0.5 eV lower.", "As a test of the program alone, VASP made r²SCAN+rVV10 single points on the same structures for 1099 steps of smaller fragments without spin. Its barriers differed from our DFT code's by a mean 0.004 eV (0.6% of their mean size), and by at most 0.03."], "outcome": "The top is a saddle that was converged on DFT's forces, with a negative curvature along its mode. DFT relaxations from its two sides gave the structures before and after it. Those could stop at 0.05 eV/Å, so either may be a shelf and no true minimum.", "top_above_the_reactants_eV": {"rev-vdW-DF2": 0.53, "r²SCAN+rVV10": 0.51, "optB88-vdW": 0.6, "RPBE": 0.6, "range": "0.09 eV, 16% of their mean size (0.09 eV without RPBE)"}, "top_above_the_free_molecule_eV": {"rev-vdW-DF2": -2.31, "r²SCAN+rVV10": -2.78, "optB88-vdW": -2.12, "RPBE": -0.22, "range": "2.56 eV, 138% of their mean size (0.66 eV without RPBE)", "signs": "agree"}, "reaction_energy_eV": {"rev-vdW-DF2": -0.25, "r²SCAN+rVV10": -0.43, "optB88-vdW": -0.1, "RPBE": -0.06, "range": "0.37 eV, 176% of their mean size (0.33 eV without RPBE)", "signs": "agree"}, "rates": {"about": "By transition-state theory, at kT/h over the highest in free energy of the top and the two sides, with no tunnelling, diffusion or count of equivalent paths. Where two fragments meet, a constant is per site, and is to be multiplied by both coverages. The adsorbate's atoms vibrate harmonically on a rigid slab, with imaginary modes and those under 50 cm⁻¹ raised to that, which understates the entropy of what is loosely bound.", "°C": [200, 300, 400], "forward": {"rev-vdW-DF2_zero_point_change_to_the_top_eV": -0.19, "rev-vdW-DF2_prefactor_over_the_top_at_300_°C_per_s": "9.0e+12", "log10_rate_constant_per_s": {"rev-vdW-DF2": [9.2, 9.9, 10.5], "r²SCAN+rVV10": [9.4, 10.1, 10.6], "optB88-vdW": [8.5, 9.3, 9.9], "RPBE": [8.5, 9.4, 10.0], "range": [0.9, 0.8, 0.7], "range_without_RPBE": [0.9, 0.8, 0.7]}}, "backward": {"rev-vdW-DF2_zero_point_change_to_the_top_eV": 0.0, "rev-vdW-DF2_prefactor_over_the_top_at_300_°C_per_s": "2.0e+13", "log10_rate_constant_per_s": {"rev-vdW-DF2": [5.0, 6.5, 7.5], "r²SCAN+rVV10": [3.2, 5.0, 6.3], "optB88-vdW": [5.8, 7.2, 8.1], "RPBE": [6.3, 7.6, 8.5], "range": [3.1, 2.6, 2.2], "range_without_RPBE": [2.6, 2.2, 1.8]}}, "from_the_gas": {"about": "Of an ideal gas that is trapped at every collision, and then either leaves or takes this step, on 15 sites a nm².", "collisions_per_site_and_s_at_10_Pa": [7800.0, 7100.0, 6500.0], "log10_chance_per_collision": {"rev-vdW-DF2": [0.0, 0.0, 0.0], "r²SCAN+rVV10": [0.0, 0.0, 0.0], "optB88-vdW": [0.0, 0.0, 0.0], "RPBE": [-1.6, -2.3, -2.7], "range": [1.6, 2.3, 2.7], "range_without_RPBE": [0.0, 0.0, 0.0]}}}, "in_rev-vdW-DF2": {"apart": {"cod*": "C to 1 Ir (×4)", "cyclo[CCH2CH2CHCHCH2CH2CH]*": "C to 2 Ir (×2); C to 1 Ir (×2); H to 1 Ir", "H*": "H to 2 Ir"}, "along_the_path": {"before": {"eV_against_the_top_on_the_structures_mesh": -0.55, "parting_C13–H14_Å": 1.11, "bonded": "C to 1 Ir (×4)"}, "top": {"eV_against_the_top_on_the_structures_mesh": 0.0, "parting_C13–H14_Å": 1.51, "bonded": "C to 1 Ir (×4); H to 1 Ir"}, "after": {"eV_against_the_top_on_the_structures_mesh": -0.65, "parting_C13–H14_Å": 3.16, "bonded": "C to 1 Ir (×4); H to 1 Ir"}}, "at_the_top": {"bonds_to_the_slab_Å": {"C1–Ir(s)": [2.18], "C3–Ir(s)": [2.15], "C11–Ir(s)": [2.16], "C13–Ir(s)": [1.99], "H14–Ir(s)": [1.9]}, "own_bonds_Å": {"C1–C3": 1.5, "C3–C5": 1.53, "C5–C8": 1.55, "C8–C11": 1.52, "C11–C13": 1.45, "C13–C15": 1.49, "C1–C18": 1.53, "C15–C18": 1.56}, "bader_charge_e": -0.11, "bader_charges_e": {"C1": -0.1, "C3": -0.11, "C5": 0.04, "C8": 0.05, "C11": -0.11, "C13": -0.16, "C15": 0.04, "C18": 0.05}, "work_function_eV": {"clean": 5.81, "with_it": 4.61}, "d_band_centre_of_the_bonded_atoms_when_clean_eV": -2.02, "largest_move_of_a_slab_atom_Å": 0.09, "wavenumbers_cm-1": "974i 79 104 128 151 180 225 257 280 307 378 404 497 520 557 617 648 710 745 778 802 812 829 854 915 958 981 985 1003 1027 1081 1114 1148 1151 1177 1183 1210 1231 1243 1255 1278 1299 1315 1332 1342 1402 1412 1418 1437 2777 2834 2871 2875 2896 2898 2911 2939 2967 2973 2982", "structure_Å": "C1 0.00 0.00 2.15; H2 0.32 1.05 2.30; C3 -1.50 -0.02 2.12; H4 -1.86 1.02 2.24; C5 -2.36 -0.87 3.06; H6 -2.27 -0.42 4.07; H7 -3.40 -0.70 2.76; C8 -2.13 -2.39 3.21; H9 -1.56 -2.58 4.14; H10 -3.11 -2.87 3.36; C11 -1.42 -3.14 2.09; H12 -1.65 -4.23 2.15; C13 0.01 -2.95 1.95; H14 0.50 -4.26 1.39; C15 0.89 -2.38 3.01; H16 1.94 -2.61 2.75; H17 0.67 -2.88 3.97; C18 0.75 -0.84 3.19; H19 0.26 -0.65 4.16; H20 1.77 -0.43 3.27; Ir(s) 0.64 -0.17 0.08; Ir(s) -2.06 -0.19 0.05; Ir(s) -2.10 -2.93 0.05; Ir(s) 0.65 -2.92 0.06"}}, "notes": ["No barrier was sought between the gas and its adsorbed state."], "run_times": ["a search for a fragment's poses with the learned potential PET-MAD (100 atoms): 732 s on 16 vCPUs (AMD EPYC).", "a search for a step's saddles with the learned potential PET-MAD (100 atoms): 980 s on 16 vCPUs (Intel Xeon).", "rev-vdW-DF2 search for a saddle and its ends in our DFT code, with the learned potential PET-MAD choosing the steps, 2 runs (100 atoms): 864 to 2,268 s each on 16 vCPUs (Intel Xeon).", "rev-vdW-DF2 relaxation of a slab in our DFT code (80 atoms): 58 s on 16 vCPUs (Intel Xeon).", "rev-vdW-DF2 single point on a slab in our DFT code, with a search for lower electronic states, 3 runs (80 to 100 atoms): 29 to 685 s each on 16 vCPUs (AMD EPYC).", "r²SCAN+rVV10 single point on a slab in our DFT code, with a search for lower electronic states, 2 runs (80 to 100 atoms): 193 to 386 s each on 16 vCPUs (AMD EPYC).", "optB88-vdW single point on a slab in our DFT code, with a search for lower electronic states, 2 runs (80 to 100 atoms): 49 to 130 s each on 16 vCPUs (AMD EPYC).", "RPBE single point on a slab in our DFT code, with a search for lower electronic states, 2 runs (80 to 100 atoms): 56 to 74 s each on 16 vCPUs (AMD EPYC).", "searches for saddles and their ends with a learned potential, and not DFT (100 atoms): 13 s on one shared H100.", "rev-vdW-DF2 force constants of an adsorbate by finite differences in our DFT code, 4 runs (100 atoms): 575 to 1,920 s each on 16 vCPUs (AMD EPYC, Intel Xeon)."]}